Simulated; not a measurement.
{"formula": "SrZn2Ga", "space_group": "Amm2", "property": "orbital make-up of the electronic states", "method": {"name": "r²SCAN, with Löwdin's projections of the states", "program": "our DFT code", "known_error": "In our tests on 61 crystals, our DFT code and VASP agreed within 0.05 eV on a centre and 1 point on a share nine times in ten, but another choice of orbitals often changes a share by 10 to 60% of itself, and typically moves a centre by 0.1 eV, or by 0.3 for an early metal's d and 0.7 for a metal's p."}, "notes": ["Our DFT code projects the states on free atoms' orbitals, made orthogonal by Löwdin's method, and our own script averages over energy, so counts and shares are approximate.", "A shell's centre is the mean energy of the middle 80% of its filled states, over all its element's atoms, and its marks are the means around their 10% and 90% points. Its count includes its share of the bonds, so a formally empty shell has one too.", "In our tests against measurement (in arXiv:1505.05245 and arXiv:2007.11150), r²SCAN put the d states of Zn and Cd 1.6 to 3.2 eV too high.", "Energies are from the Fermi level, and states are counted down to −17 eV. A shell may have gaps between its marks, so its centre is a mean and needn't be a level. Weight in a distant band can pull a mark far out, and the centre too.", "Densities of states are of both spins, and are converged to about 5%, except beside narrow peaks and in dips. Those at the Fermi level are averaged over about 0.1 eV, so beside a steep edge they take in its tail.", "The rest of the states lies in shells that aren't named, such as most elements' outer s, or in no orbital, as between the atoms. Most metals' empty p shells aren't projected on, so their neighbours' counts and shares take in part of that weight.", "The empty d shell of Sr is projected on for the shares, and not for the counts.", "The d shell of Sr is wide enough to take in part of the neighbours' states, so its weight at the Fermi level can be too high."], "structure": {"cell": {"a": 7.137, "b": 4.176, "c": 11.686}, "sites": [["Sr", "2a", 0, 0, 0], ["Sr", "2b", 0.5, 0, 0.1051], ["Zn", "2a", 0, 0, 0.2782], ["Zn", "2b", 0.5, 0, 0.8202], ["Zn", "4c", 0.1838, 0, 0.7216], ["Ga", "4c", 0.3135, 0, 0.3911]], "relaxed_in": "r²SCAN", "starting_structure": "a calculated one from the Alexandria database"}, "values": {"filled_shells": {"Zn 3d": {"electrons_per_atom": 10.0, "centre_eV": -7.49, "lower_mark_eV": -8.0, "upper_mark_eV": -7.0}, "Ga 4s": {"electrons_per_atom": 1.5, "centre_eV": -6.1, "lower_mark_eV": -9.0, "upper_mark_eV": -2.2}, "Ga 4p": {"electrons_per_atom": 3.1, "centre_eV": -2.46, "lower_mark_eV": -6.7, "upper_mark_eV": -0.5}}, "states_at_the_fermi_level_per_eV_per_atom": 0.37, "mean_states_per_eV_per_atom_in_ranges_from_the_fermi_level": {"−1.5 to 0 eV": 0.44, "−0.3 to 0 eV": 0.42, "0 to 0.3 eV": 0.36, "0 to 1.5 eV": 0.33}, "shares_at_the_fermi_level_percent": {"Sr 4d": 38, "Ga 4p": 25, "Ga 4s": 3, "Zn 3d": 1, "the rest": 33}, "states_at_the_fermi_level_per_eV_per_atom_of_its_element": {"Sr 4d": 0.55, "Zn 3d": 0.009, "Ga 4s": 0.038, "Ga 4p": 0.37}}, "ground_state": {"method": "r²SCAN", "program": "our DFT code", "energy_above_hull_meV_per_atom": 74, "magnetic_order": "none"}, "notes_on_the_results": {"notes": ["Within 1.5 eV of the Fermi level the density of states, per eV and atom and averaged over about 0.1 eV, is highest (0.53) at −0.90 eV. It stays above half of that from −2.98 to +0.47 eV, which reaches beyond those 1.5 eV. Within 1.5 eV of the Fermi level it is lowest (0.25) at +0.65 eV."]}, "run_times": {"this_property": ["Our DFT code, r²SCAN single point with density of states, 2 runs (8 atoms, 405 k-points, 2,601-point k-mesh for the density of states): 43 to 72 s each on 16 vCPUs.", "Of these, the runs added for the analysis of the shells (methods run: r²SCAN) used 19 vCPU-minutes.", "Of these, the runs added for the analysis of the Fermi level (methods run: r²SCAN) used 11 vCPU-minutes.", "A calculation may also rest on runs that weren't added for it."]}}